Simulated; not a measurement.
{"formula": "K2UBrCl6", "space_group": "P1", "property": "magnetic ground state among collinear orders", "method": {"name": "r²SCAN+U (U = 1 eV on uranium)", "program": "dft", "known_error": "On oxides and halides of Ce and uranium we have tested it on only two measured magnets, which are too few to give its error."}, "notes": ["The moments are spins alone, and a site's is that within a sphere whose radius is about 0.4 of its atom's shortest bond.", "A label such as Cl1 counts that element's sites, in the structure's order.", "The values with spin–orbit coupling rest on a further run, with no atom moved and the spins started along c. All the others leave it out. A small change in an actinide's spin doesn't show that the coupling matters little.", "The moments on uranium are the spins alone, without the orbital moment, which opposes the spin and is usually as large or larger. The real moments on uranium, and their order, may be quite different, or they may vanish.", "In our tests on UO₂, CeO₂ and CeF₃, the gap in r²SCAN+U was about 1 to 3 eV too narrow (against the measured gaps in Chen and Kaltsoyannis, J. Phys. Chem. C 126, 11426, 2022; Lukens et al., Chemical Science, 2023; and Itoh et al., Journal of Luminescence, 2009).", "With spin–orbit coupling a gap in r²SCAN+U is usually too narrow, so it needn't be nearer the real one than the gap without."], "caution": "Some of these results are doubtful; see the notes after them.", "values": {"magnetic_order": "ferromagnetic", "kind_of_order_is_decided_in_this_method": false, "net_moment_μB_per_formula_unit": 1.0, "magnetisation_T": 0.032, "site_moments_μB": {"U": 1.12, "Cl1": -0.04, "Cl2": -0.04, "Cl3": -0.04, "Cl4": -0.04, "Cl5": -0.04, "Cl6": -0.04}, "with_spin_orbit": {"sizes_of_spin_moments_μB": {"U": 1.03}, "net_spin_moment_μB_per_formula_unit": 0.93}, "without_it_on_the_same_k_points": {"sizes_of_spin_moments_μB": {"U": 1.12}, "net_spin_moment_μB_per_formula_unit": 1.0}, "list_of_orders": [{"order": "spins opposed in all of the U–U pairs at 6.03 Å, none at 7.57 Å and none at 8.26 Å", "energy_meV_per_magnetic_atom": -0.3}, {"order": "spins opposed in none of the U–U pairs at 6.03 Å, all at 7.57 Å and none at 8.26 Å", "energy_meV_per_magnetic_atom": -0.2}, {"order": "spins opposed in all of the U–U pairs at 6.03 Å, all at 7.57 Å and none at 8.26 Å", "energy_meV_per_magnetic_atom": -0.2}, {"order": "spins opposed in none of the U–U pairs at 6.03 Å, none at 7.57 Å and all at 8.26 Å", "energy_meV_per_magnetic_atom": 0.0}, {"order": "parallel spins", "energy_meV_per_magnetic_atom": 0}]}, "structure": {"cell": {"a": 6.029, "b": 7.571, "c": 8.259, "alpha": 97.47, "beta": 101, "gamma": 96.8}, "sites": [["K", "1a", 0, 0, 0], ["K", "1a", 0.363, 0.2244, 0.6041], ["U", "1a", 0.0684, 0.6493, 0.4173], ["Br", "1a", 0.511, 0.1237, 0.9556], ["Cl", "1a", 0.2302, 0.402, 0.2602], ["Cl", "1a", 0.3235, 0.8896, 0.3194], ["Cl", "1a", 0.3807, 0.6546, 0.6701], ["Cl", "1a", 0.7663, 0.6536, 0.1639], ["Cl", "1a", 0.8363, 0.4026, 0.5243], ["Cl", "1a", 0.9202, 0.9032, 0.5835]], "relaxed_in": "r²SCAN+U (U = 1 eV on uranium)", "starting_structure": "a calculated one from the Alexandria database"}, "ground_state": {"method": "r²SCAN+U", "program": "dft", "energy_above_hull_meV_per_atom": 55}, "notes_on_the_results": {"notes": ["By their coarse meshes of k-points, the list's energies can be several meV off.", "The lowest orders that were compared lie within 1 meV per magnetic atom of each other, so in this method the crystal would order only below about 10 K, if at all, unless other pairs of spins couple more strongly.", "The magnetic order is undecided, since the lowest states are too close to rank with confidence. One of them has opposed spins and no net moment, and the values are for another.", "This is the lowest state found from nine collinear starts. The list's distances and energies, per U, are from rougher runs with fewer k-points, on the structure relaxed from parallel spins. With the full k-points, and relaxed only where that promised a gain, the best other state lies within 0.1 meV per U of it. In the rougher runs, an opposed order at −0.2 meV per U has a gap in r²SCAN+U that is 0.08 eV wider than parallel spins'. The list leaves out further states, from +0.1 up.", "The electrons with a U may settle in several states, and this is the lowest that a search found in this cell."]}}